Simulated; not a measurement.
{"step": "Si2Cl6* → SiCl2SiCl3* + Cl*", "covered_by": "F*, 8 in the cell, or 5.1 a nm²", "face": "PtSi(011)", "about": "Part of a network of reactions for the thermal atomic layer deposition of PtSi on itself. The slab was cut from the crystal at rev-vdW-DF2's lattice (a = 5.657, b = 3.626, c = 5.967 Å), and is 8.2 Å thick, with its lowest 50% of atoms held and Si outermost. In rev-vdW-DF2 it had the lowest surface energy of 37 endings of 9 low-index faces that aren't polar, each in its smallest cell, at chemical potentials midway between those of the film's equilibria with its two neighbouring solids. In rev-vdW-DF2's tests of this slab with Cl, CO and an adatom, a finer k-mesh than the energies' moved an energy of adsorption by up to 0.02 eV (1.4%), and more held layers by 0.11 eV (9.7%), where the percentages are of those energies' mean size.", "method": "Plane-wave PAW DFT in our DFT code. rev-vdW-DF2 made the structures and vibrations, from starts that learned potentials proposed, and r²SCAN+rVV10, optB88-vdW and RPBE are single points on those structures. optB88-vdW is close kin to rev-vdW-DF2, so their agreement shows little. RPBE has no dispersion, so it binds large fragments too weakly, to the slab and to each other. A star marks what is adsorbed. Energies are electronic, with no zero-point energy unless they say so. PET-MAD ran with D3 dispersion. The slab is Pt48Si48, with its lowest 48 atoms held, in a cell of 1.58 nm² by 27.5 Å, with a dipole correction. Its k-mesh is 2×2 shifted for structures and 2×2 shifted for energies, which are extrapolated from a Gaussian smearing of 0.2 eV. Each energy had a search for lower electronic states. rev-vdW-DF2's also tested for a magnet, and the other methods have spin only where it found one. In a bond or a structure the slab's atoms are marked (s) and the layer's (l), and z is from the slab's highest atom under the layer alone. Atoms count as bonded within 1.22 times the sum of their covalent radii plus 0.1 Å, and hollows of different stacking aren't told apart. Wavenumbers are with the slab held still, so by the reduced mass the stretch of a bond to one of its atoms is too low, by up to about half where that atom is much the lighter. The layer is held still too, so the stretch of a heavy atom's bond to one of its light atoms can be several times too low. The layer's copies are spectators, and whatever the equation names is added to them. Every structure has that same count, which stay whole on the slab but are arranged anew, and its energy is taken against the layer alone, as its own search arranged it, which needn't be the lowest way. What is added can squeeze the spectators into the rest of a small cell, which can cost more than on a wide face at this coverage. Only a metal atom that is added, bare or in a complex, may bond to spectators, and not if one of its ligands is their like. Any other bond to one counts as another species, and so as another step. Whether such a layer would form, or last at a process's temperature, isn't tested here. Each reactant and product is at its lowest found, in a cell of its own with the whole layer. But Si2Cl6* was sought by landing the free molecule, so a lower form may lie behind a barrier. A path may pass through such a form, and the values still count from the given one.", "the_layer_alone_in_rev-vdW-DF2": {"copies_by_their_bonds": {"F to 1 Si": 8}}, "search": "The learned potential PET-MAD began 18 scans and 40 guesses with the bonds half made, tried tops in 64 further arrangements of the spectators, and refined the lowest. DFT tried 2 of its lowest paths, and a lower one may exist. Moves between sites, of the spectators too, are taken to be faster than the step.", "known_errors": ["Against 15 barriers of small molecules on Ru, Rh, Ir and NiAl, derived from measurements (three are those of functionals that match molecular beams, one of them RPBE), the mean absolute error was 0.41 eV (46% of the mean size) in rev-vdW-DF2, 0.50 (55%) in r²SCAN+rVV10, 0.35 (39%) in optB88-vdW and 0.16 (18%) in RPBE. On average rev-vdW-DF2 put the 7 from the gas 0.56 eV (77%) too low, the 5 splittings on the surface 0.29 eV (31%) too low and the 3 recombinations 0.28 eV (22%) too high. In rev-vdW-DF2, 29 differences between them of over 0.2 eV (0.87 on average) were 58% off, and 86% had the right sign. So rev-vdW-DF2 missed our pass mark (0.2 eV and 25%, with differences under 50% off and 85% right in sign). RPBE met it. Trends between faces are barely tested. No measured case had a halogen, a precursor or a large ligand, or was on Mo or a silicide.", "That check is of clean faces. Among spectators only two values were checked, water's binding among O on Ru and CO's barrier to burning among O on Rh (with 0.44 of a layer, against the measured 0.5), and the mean absolute error was 0.18 eV (20% of the mean size) in rev-vdW-DF2, 0.33 (37%) in r²SCAN+rVV10, 0.18 (21%) in optB88-vdW and 0.27 (30%) in RPBE. These are too few for a pass.", "A lower arrangement may exist. A fragment that is no step's reactant has seldom had such a start.", "Of 161 random states and tops on covered faces, a search twice as long from another seed found one lower by over 0.1 eV for 29 (18%), by 1.12 eV at most, and only a higher one for 25. It found one for 1 of the 2 that had none.", "In 14 random cases with no spin in the narrower cells, VASP's r²SCAN+rVV10 gave the saddles' heights over their two ends within 0.008 eV of this program's on average (1.0% of their mean size), and 0.04 eV at worst."], "outcome": "The top is a saddle that was converged on DFT's forces, with a negative curvature along its mode. DFT relaxations from its two sides gave the structures before and after it. Those could stop at 0.05 eV/Å, so either may be a shelf and no true minimum.", "top_above_the_reactants_eV": {"covered": {"rev-vdW-DF2": 2.81, "r²SCAN+rVV10": 3.03, "optB88-vdW": 2.7, "RPBE": 3.79, "range": "1.09 eV, 35% of their mean size (0.33 eV without RPBE)"}, "clean": {"rev-vdW-DF2": 0.41, "r²SCAN+rVV10": 0.38, "optB88-vdW": 0.46, "RPBE": 0.84}}, "top_above_the_free_molecule_eV": {"covered": {"rev-vdW-DF2": 2.4, "r²SCAN+rVV10": 2.51, "optB88-vdW": 2.1, "RPBE": 4.13, "range": "2.03 eV, 73% of their mean size (0.41 eV without RPBE)", "signs": "agree"}, "clean": {"rev-vdW-DF2": -0.1, "r²SCAN+rVV10": -0.19, "optB88-vdW": -0.21, "RPBE": 1.19}}, "rise_of_the_top_from_the_clean_face_eV": {"rev-vdW-DF2": 2.49, "r²SCAN+rVV10": 2.69, "optB88-vdW": 2.31, "RPBE": 2.94, "range": "0.63 eV, 24% of their mean size (0.38 eV without RPBE)", "signs": "agree"}, "rates": {"about": "By transition-state theory, at kT/h over the highest in free energy of the top and the two sides, with no tunnelling, diffusion or count of equivalent paths. Where two fragments meet, a constant is per site, and is to be multiplied by both coverages. The adsorbate's atoms vibrate harmonically on a rigid slab, with imaginary modes and those under 50 cm⁻¹ raised to that, which understates the entropy of what is loosely bound. They leave out the layer's own vibrations and the entropy of its arrangements. The products apart have no energy here, so no rise to them is counted.", "°C": [200, 300, 400], "forward": {"rev-vdW-DF2_zero_point_change_to_the_top_eV": -0.02, "rev-vdW-DF2_prefactor_over_the_top_at_300_°C_per_s": "1.1e+12", "log10_rate_constant_per_s": {"rev-vdW-DF2": [-17.7, -12.5, -8.8], "r²SCAN+rVV10": [-20.0, -14.4, -10.5], "optB88-vdW": [-16.5, -11.5, -8.0], "RPBE": [-28.1, -21.1, -16.1], "range": [11.6, 9.6, 8.1], "range_without_RPBE": [3.5, 2.9, 2.5]}}, "from_the_gas": {"about": "Of an ideal gas that is trapped at every collision, and then either leaves or takes this step, on 15 sites a nm². It assumes a free way to where the path begins, which may be a ready hole in the layer, so the real chance may be orders of magnitude lower.", "collisions_per_site_and_s_at_10_Pa": [4900.0, 4500.0, 4100.0], "log10_chance_per_collision_if_the_way_in_is_free": {"rev-vdW-DF2": [-30.9, -26.3, -23.0], "r²SCAN+rVV10": [-32.1, -27.2, -23.8], "optB88-vdW": [-27.7, -23.6, -20.7], "RPBE": [-49.3, -41.5, -35.9], "range": [21.6, 17.9, 15.2], "range_without_RPBE": [4.4, 3.6, 3.1]}}}, "in_rev-vdW-DF2": {"apart": {"Si2Cl6*": "it lies clear of the slab", "Cl*": "Cl to 1 Si"}, "along_the_path": {"before": {"eV_against_the_top_on_the_structures_mesh": -0.26, "parting_Si2–Cl4_Å": 2.07, "bonded": "no bond to the slab"}, "top": {"eV_against_the_top_on_the_structures_mesh": 0.0, "parting_Si2–Cl4_Å": 2.33, "bonded": "Cl to 1 Si"}, "after": {"eV_against_the_top_on_the_structures_mesh": -1.46, "parting_Si2–Cl4_Å": 4.03, "bonded": "Si to 1 Si; Cl to 1 Si"}}, "at_the_top": {"bonds_to_the_slab_Å": {"Cl4–Si(s)": [2.28]}, "own_bonds_Å": {"Cl1–Si2": 2.05, "Si2–Cl3": 2.08, "Si2–Cl4": 2.33, "Si2–Si5": 2.37, "Si5–Cl6": 2.04, "Si5–Cl7": 2.04, "Si5–Cl8": 2.04}, "bader_charge_e": -0.14, "bader_charges_e": {"Cl1": -0.69, "Si2": 1.75, "Cl3": -0.69, "Cl4": -0.67, "Si5": 2.26, "Cl6": -0.71, "Cl7": -0.7, "Cl8": -0.7}, "work_function_eV": {"the_layer_alone": 6.17, "with_it": 5.7}, "wavenumbers_cm-1": "77i 27 30 39 48 54 62 81 91 98 125 134 165 175 183 211 230 264 353 446 491 562 576 580", "to_the_nearest_spectators_Å": ["Cl6–F(l) 3.09", "Cl4–F(l) 3.19", "Cl1–F(l) 3.23"], "structure_Å": "Cl1 0.00 0.00 2.50; Si2 0.60 -1.91 2.95; Cl3 -0.33 -2.21 4.80; Cl4 -0.80 -3.57 2.10; Si5 2.84 -2.51 3.43; Cl6 3.09 -4.38 2.64; Cl7 3.18 -2.58 5.44; Cl8 4.09 -1.13 2.61; Si(s) -0.68 -4.08 -0.11; F(l) 4.02 -7.11 1.54; F(l) -2.30 -6.36 1.77; F(l) -2.83 1.24 1.55"}}, "notes": ["In RPBE the reactant lies above the free molecule at this structure, so barriers and rates from that state mean little there."], "notes_on_the_results": {"doubts": ["Cl*, with the layer, moves an atom of the slab by about 1.63 Å, so it doesn't simply lie on the face as that was cut."]}, "run_times": ["a search for a fragment's layers with the learned potential PET-MAD (120 atoms): 4,439 s on 16 vCPUs (AMD EPYC).", "anneals by molecular dynamics, and relaxations with a learned potential, and not DFT (104 atoms): 102 s on one shared H100.", "relaxations with a learned potential, and not DFT (104 atoms): 1 s on one shared H100.", "rev-vdW-DF2 relaxation of a slab in our DFT code, 3 runs (104 atoms): 104 to 174 s each on 16 vCPUs (AMD EPYC, Intel Xeon).", "rev-vdW-DF2 single point on a slab in our DFT code, with a search for lower electronic states, 4 runs (104 to 112 atoms): 37 to 448 s each on 16 vCPUs (AMD EPYC, Intel Xeon).", "a search for a fragment's poses with the learned potential PET-MAD (104 atoms): 710 s on 16 vCPUs (AMD EPYC).", "a search for a step's saddles with the learned potential PET-MAD, 2 runs (104 to 112 atoms): 1,760 to 2,386 s each on 16 vCPUs (AMD EPYC, Intel Xeon).", "a search for a fragment's poses among spectators with the learned potential PET-MAD (112 atoms): 376 s on 16 vCPUs (AMD EPYC).", "rev-vdW-DF2 search for a saddle and its ends in our DFT code, with the learned potential PET-MAD choosing the steps, 2 runs (112 atoms): 991 to 6,646 s each on 16 vCPUs (Intel Xeon).", "r²SCAN+rVV10 single point on a slab in our DFT code, with a search for lower electronic states, 2 runs (104 to 112 atoms): 185 to 223 s each on 16 vCPUs (AMD EPYC, Intel Xeon).", "optB88-vdW single point on a slab in our DFT code, with a search for lower electronic states, 2 runs (104 to 112 atoms): 48 to 63 s each on 16 vCPUs (AMD EPYC, Intel Xeon).", "RPBE single point on a slab in our DFT code, with a search for lower electronic states, 2 runs (104 to 112 atoms): 48 to 84 s each on 16 vCPUs (Intel Xeon).", "rev-vdW-DF2 relaxation of a held top in our DFT code, with the learned potential PET-MAD choosing the steps (112 atoms): 153 s on 16 vCPUs (Intel Xeon).", "rev-vdW-DF2 force constants of an adsorbate by finite differences in our DFT code, 2 runs (112 atoms): 876 to 1,150 s each on 16 vCPUs (Intel Xeon)."]}